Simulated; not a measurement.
{"material": "amorphous SiO₂/largely crystalline HfO₂ with an oxide layer of 75% Nb and 25% Te", "family": "dipole layers between amorphous silica and largely crystalline hafnia", "design": {"dopant": "Te", "codopant": "Nb", "share": 75}, "added_cations_1e14_per_cm2": {"Nb": 5.44, "Te": 1.81}, "method": "Learned potentials made this structure. NEP89 quenched the two films, and PET-MAD relaxed them, and then, with every mass set to 25 u, melted the middle of the stack at 5000 K, held it at 3200 K for 4.5 ps, cooled it to 1400 K in 9 ps and then to 100 K, and relaxed it. r²SCAN at 500 eV (PAW, Γ point, dipole correction) then relaxed it for up to 12 steps, towards 0.12 eV/Å. Atoms tagged 0 stayed where the potentials put them, and those tagged 2 moved as one body. The undoped stacks' and crystalline oxides' values were calculated beforehand in the DFT code, with the same PAW files. A threshold shift is the vacuum step of a blank, which is the same stack with a layer of HfO₂, less this stack's.", "check_against_measurements": "This method missed its check: for six elements, differences between mean shifts were 0.32 V off, where 0.25 was allowed and predicting no change gives 0.44. That supports a large change's direction, and not its size. The other quantities are unchecked. No measured shift was compared for Nb. No measured shift was compared for Te.", "limits": "There is no silicon channel, gate metal or fixed charge, and the layer was put at the interface by hand. The potentials have no explicit long-range electrostatics. PET-MAD's energies favour large dipoles more than r²SCAN's do, so it probably exaggerates differences between layers. The slab's free faces can set its gap. The melt's height is fixed by an assumed volume for each oxide, which the added thickness mostly repeats.", "note": "This is one small glass. Its step scatters from glass to glass by 0.6 to 1.2 V, depending on the layer, so only the mean of many is a prediction. A state's shares are as the DFT code divides it among the atoms, and another division would give other shares.", "zero_of_the_shifts": "The blank only adds HfO₂ to HfO₂, which should shift nothing, yet its vacuum step lies 0.26 ± 0.05 V from that of the stack with no layer, for an unknown cause. So the zero of these shifts is unsure by about that much, and those from the blank were mostly more negative than the measured ones.", "threshold_shift_of_all_cells_V": {"mean": -0.487, "standard_error": 0.064, "cells": 126, "mean_from_the_stack_with_no_layer": -0.21}, "r2SCAN": {"vacuum_step_hafnia_less_silica_eV": 0.008, "slab_gap_eV": 2.714, "highest_filled_state_shares": {"O": 0.95, "Si": 0.0, "Hf": 0.05, "Nb": 0.0, "Te": 0.0}, "lowest_empty_state_shares": {"O": 0.47, "Si": 0.06, "Hf": 0.0, "Nb": 0.07, "Te": 0.39}, "threshold_shift_V": -1.688, "largest_force_left_eV_per_angstrom": 0.27, "dopants": {"Nb": {"effective_coordination_number": 4.34, "oxygen_bond_angstrom": 1.895, "share_of_its_oxygens_on_Si": 0.36, "share_of_its_oxygens_on_Hf": 0.27}, "Te": {"effective_coordination_number": 3.27, "oxygen_bond_angstrom": 1.917, "share_of_its_oxygens_on_Si": 0.71, "share_of_its_oxygens_on_Hf": 0.14}}, "Si_O_Si_bridges": 42, "oxygens_on_one_Si": 12, "O_O_bonds": 0}, "structure_from_the_learned_potentials": {"cell_angstrom": [10.5, 10.5, 30.0], "elements": "O O Si O O Si O Si Si O O O Si O O O O O O O O O O Si O O O O O Si Si O Si Si O O O O Si O O O O Si Si O Si Si Si O O Si Si O Si O O O Si O O O Si O Si O O Si O O O Si O O Hf O O O Hf O Hf O O O O O O Hf O O Hf O O O O O Hf O Hf O Hf O Hf O Hf Hf O Hf Hf Hf O Hf O O Hf O O Hf O Hf O Hf O O O O O O O O Hf Hf O Hf O O O O Hf O Hf O O O O O Nb O O Nb O O O O O Nb O Te O O O Nb O O O O O O Nb Nb Te", "tags": "101110010000011110111100011001100101111000100010100000101101001000011010121221211211122112111121122211222212222121212122112212211112111222211212111111111111111111111111111", "positions_angstrom": [[7.045, 7.653, 11.543], [4.267, 9.809, 8.818], [1.585, 2.452, 13.478], [0.649, 5.237, 18.929], [9.044, 1.072, 12.864], [1.011, 0.326, 6.771], [6.202, 9.382, 6.898], [5.377, 1.892, 11.704], [4.406, 6.244, 7.24], [1.91, 1.123, 5.67], [3.037, 5.492, 7.63], [6.726, 3.792, 5.21], [10.164, 8.204, 6.658], [1.078, 6.889, 10.232], [8.021, 3.416, 13.986], [2.534, 2.723, 14.743], [8.883, 3.299, 11.494], [7.624, 4.59, 7.628], [2.342, 9.134, 10.418], [5.516, 2.923, 12.928], [2.166, 2.851, 12.005], [2.417, 1.14, 10.047], [8.337, 10.475, 7.888], [10.288, 6.881, 9.2], [7.386, 8.302, 8.937], [2.159, 3.784, 9.46], [8.524, 9.712, 10.844], [5.408, 3.419, 7.492], [9.9, 5.67, 8.194], [1.515, 8.065, 11.282], [6.771, 7.367, 13.109], [10.489, 1.35, 7.476], [3.357, 1.663, 6.196], [2.755, 2.66, 10.502], [8.288, 2.269, 6.557], [4.422, 4.659, 14.668], [4.376, 2.601, 10.63], [1.466, 8.502, 14.892], [8.009, 8.193, 10.416], [9.252, 4.658, 5.706], [2.946, 2.609, 7.477], [0.332, 9.541, 6.045], [9.517, 5.514, 16.107], [2.288, 4.052, 7.806], [7.985, 3.82, 6.238], [8.599, 2.178, 9.192], [7.781, 2.822, 10.418], [4.647, 9.438, 7.277], [2.778, 10.238, 9.338], [0.233, 6.815, 6.023], [1.908, 10.267, 7.995], [6.268, 4.406, 8.481], [8.918, 1.454, 7.795], [4.84, 5.424, 5.874], [9.125, 2.795, 13.047], [10.433, 8.205, 8.272], [2.36, 7.541, 12.541], [6.752, 3.988, 9.949], [7.622, 9.087, 7.552], [9.126, 7.05, 10.292], [4.16, 0.255, 6.424], [5.475, 5.844, 8.448], [5.01, 10.0, 13.568], [4.175, 7.852, 7.03], [10.364, 5.351, 6.662], [8.543, 8.26, 6.499], [1.026, 4.237, 6.805], [2.788, 8.137, 14.012], [6.372, 5.802, 13.194], [4.233, 2.712, 5.28], [6.824, 1.669, 11.015], [5.255, 3.833, 5.895], [6.418, 5.67, 15.929], [6.652, 0.739, 24.729], [6.828, 2.502, 20.669], [6.655, 4.239, 24.739], [1.401, 0.737, 24.73], [0.214, 9.667, 19.201], [2.697, 9.48, 24.361], [0.283, 7.602, 20.811], [7.026, 6.02, 20.646], [9.422, 2.487, 22.97], [5.488, 0.743, 21.076], [1.131, 3.676, 16.889], [5.757, 0.362, 14.714], [9.094, 7.739, 24.782], [6.7, 5.986, 22.778], [4.325, 4.297, 19.376], [5.435, 2.498, 19.184], [6.697, 9.489, 22.772], [1.723, 5.988, 20.635], [0.295, 0.75, 21.185], [3.117, 6.044, 19.127], [5.544, 7.756, 21.079], [6.701, 2.495, 22.776], [9.793, 10.352, 15.62], [9.462, 4.11, 19.628], [1.449, 5.983, 22.778], [2.699, 2.483, 24.364], [6.653, 7.74, 24.731], [6.88, 9.55, 20.636], [3.06, 9.429, 19.048], [7.948, 9.486, 24.356], [4.169, 9.482, 22.97], [0.035, 0.737, 23.256], [7.95, 2.485, 24.36], [6.127, 2.892, 15.805], [7.949, 5.986, 24.363], [2.698, 5.981, 24.365], [0.034, 7.736, 23.257], [3.842, 7.733, 24.788], [4.251, 0.674, 19.323], [3.847, 4.231, 24.79], [8.243, 2.493, 19.11], [5.283, 7.733, 23.26], [0.22, 7.488, 17.63], [4.172, 5.983, 22.977], [9.47, 0.804, 19.623], [1.401, 7.733, 24.733], [0.038, 4.236, 23.26], [2.833, 4.15, 20.774], [1.677, 9.442, 20.58], [9.094, 0.733, 24.781], [9.42, 9.487, 22.964], [2.204, 6.055, 16.193], [3.842, 0.728, 24.783], [1.452, 2.493, 22.776], [2.797, 0.756, 20.775], [0.284, 4.241, 21.177], [8.034, 0.788, 21.04], [4.303, 7.756, 19.385], [5.288, 4.235, 23.264], [8.034, 7.834, 20.734], [1.674, 2.458, 20.63], [3.913, 4.228, 17.19], [4.174, 2.486, 22.976], [1.447, 9.484, 22.774], [9.097, 4.234, 24.784], [5.283, 0.733, 23.258], [8.026, 4.214, 21.02], [9.359, 8.029, 19.143], [1.404, 4.236, 24.738], [5.519, 4.217, 21.127], [9.422, 5.986, 22.974], [2.877, 2.392, 18.763], [4.444, 1.059, 17.103], [0.966, 10.344, 15.235], [2.824, 7.736, 20.916], [8.051, 7.797, 17.293], [6.09, 4.158, 14.22], [4.928, 0.425, 12.226], [1.192, 0.828, 13.509], [0.257, 8.916, 12.018], [0.224, 2.433, 19.25], [3.472, 9.627, 13.906], [7.999, 6.651, 15.951], [5.66, 5.895, 19.204], [6.176, 1.146, 16.408], [8.624, 5.923, 19.188], [3.861, 7.157, 14.654], [7.97, 7.521, 14.228], [4.136, 6.004, 16.178], [1.78, 0.882, 16.551], [4.575, 7.356, 17.294], [5.544, 9.55, 19.122], [5.763, 8.593, 13.418], [8.239, 9.746, 19.054], [0.12, 3.175, 13.541], [0.643, 5.804, 17.12], [2.596, 2.699, 16.786], [10.043, 0.14, 11.517]]}, "structure_after_r2SCAN": {"cell_angstrom": [10.5, 10.5, 30.0], "elements": "O O Si O O Si O Si Si O O O Si O O O O O O O O O O Si O O O O O Si Si O Si Si O O O O Si O O O O Si Si O Si Si Si O O Si Si O Si O O O Si O O O Si O Si O O Si O O O Si O O Hf O O O Hf O Hf O O O O O O Hf O O Hf O O O O O Hf O Hf O Hf O Hf O Hf Hf O Hf Hf Hf O Hf O O Hf O O Hf O Hf O Hf O O O O O O O O Hf Hf O Hf O O O O Hf O Hf O O O O O Nb O O Nb O O O O O Nb O Te O O O Nb O O O O O O Nb Nb Te", "tags": "101110010000011110111100011001100101111000100010100000101101001000011010121221211211122112111121122211222212222121212122112212211112111222211212111111111111111111111111111", "positions_angstrom": [[6.846, 7.231, 11.338], [4.267, 9.809, 8.818], [1.282, 2.215, 13.289], [-0.124, 4.683, 18.764], [8.72, 0.978, 12.845], [1.011, 0.326, 6.771], [6.202, 9.382, 6.898], [5.247, 1.67, 11.563], [4.406, 6.244, 7.24], [1.91, 1.123, 5.67], [3.037, 5.492, 7.63], [6.726, 3.792, 5.21], [10.164, 8.204, 6.658], [1.093, 6.812, 10.153], [7.781, 3.328, 14.066], [2.209, 2.17, 14.586], [8.606, 3.208, 11.553], [7.624, 4.59, 7.628], [2.366, 9.03, 10.38], [5.475, 2.596, 12.837], [1.936, 2.786, 11.921], [2.299, 1.058, 10.053], [8.337, 10.475, 7.888], [10.288, 6.881, 9.2], [7.386, 8.302, 8.937], [2.089, 3.749, 9.432], [8.277, 9.448, 11.182], [5.408, 3.419, 7.492], [9.9, 5.67, 8.194], [1.474, 7.989, 11.218], [6.433, 7.039, 12.892], [10.489, 1.35, 7.476], [3.357, 1.663, 6.196], [2.624, 2.592, 10.466], [8.288, 2.269, 6.557], [4.027, 4.276, 14.485], [4.238, 2.509, 10.598], [1.304, 8.206, 14.781], [7.888, 8.028, 10.448], [9.252, 4.658, 5.706], [2.946, 2.609, 7.477], [0.332, 9.541, 6.045], [9.266, 5.269, 15.94], [2.288, 4.052, 7.806], [7.985, 3.82, 6.238], [8.599, 2.178, 9.192], [7.642, 2.709, 10.379], [4.647, 9.438, 7.277], [2.757, 10.182, 9.348], [0.233, 6.815, 6.023], [1.908, 10.267, 7.995], [6.268, 4.406, 8.481], [8.918, 1.454, 7.795], [4.84, 5.424, 5.874], [8.829, 2.662, 13.087], [10.433, 8.205, 8.272], [2.265, 7.326, 12.435], [6.666, 3.925, 9.937], [7.622, 9.087, 7.552], [9.122, 7.02, 10.282], [4.16, 0.255, 6.424], [5.475, 5.844, 8.448], [4.782, 9.752, 13.381], [4.175, 7.852, 7.03], [10.364, 5.351, 6.662], [8.543, 8.26, 6.499], [1.026, 4.237, 6.805], [2.645, 7.871, 13.924], [5.953, 5.504, 13.048], [4.233, 2.712, 5.28], [6.649, 1.492, 10.763], [5.255, 3.833, 5.895], [6.094, 5.281, 15.773], [5.832, 0.255, 24.524], [6.052, 2.027, 20.477], [5.835, 3.754, 24.534], [0.581, 0.253, 24.524], [-0.558, 9.211, 19.035], [1.877, 8.995, 24.155], [-0.514, 7.122, 20.649], [6.246, 5.551, 20.459], [8.602, 2.003, 22.764], [4.683, 0.265, 20.866], [0.673, 3.34, 16.61], [5.508, 0.015, 14.609], [8.274, 7.255, 24.576], [5.88, 5.501, 22.572], [3.55, 3.812, 19.203], [4.684, 2.026, 18.98], [5.877, 9.005, 22.566], [0.906, 5.499, 20.43], [-0.495, 0.301, 20.982], [2.23, 5.57, 18.757], [4.755, 7.292, 20.867], [5.881, 2.011, 22.57], [9.533, 9.83, 15.058], [8.662, 3.637, 19.38], [0.629, 5.499, 22.572], [1.879, 1.999, 24.158], [5.833, 7.256, 24.525], [6.099, 9.069, 20.442], [2.29, 8.966, 18.86], [7.128, 9.001, 24.15], [3.349, 8.997, 22.764], [-0.785, 0.253, 23.05], [7.13, 2.001, 24.154], [5.711, 2.537, 15.708], [7.129, 5.502, 24.157], [1.878, 5.497, 24.159], [-0.786, 7.252, 23.051], [3.022, 7.249, 24.582], [3.485, 0.197, 19.144], [3.027, 3.747, 24.584], [7.453, 2.003, 18.892], [4.463, 7.249, 23.054], [-0.207, 7.046, 17.679], [3.352, 5.499, 22.771], [8.682, 0.331, 19.438], [0.581, 7.249, 24.527], [-0.782, 3.752, 23.054], [2.032, 3.715, 20.574], [0.902, 8.97, 20.388], [8.274, 0.249, 24.575], [8.6, 9.003, 22.759], [1.818, 5.713, 15.934], [3.022, 0.244, 24.577], [0.632, 2.009, 22.571], [2.001, 0.302, 20.549], [-0.542, 3.74, 20.966], [7.24, 0.316, 20.847], [3.523, 7.288, 19.183], [4.468, 3.751, 23.058], [7.257, 7.358, 20.542], [0.859, 2.005, 20.438], [3.399, 3.774, 17.004], [3.354, 2.002, 22.771], [0.627, 9.0, 22.568], [8.277, 3.75, 24.578], [4.463, 0.249, 23.052], [7.232, 3.74, 20.785], [8.625, 7.551, 18.984], [0.584, 3.752, 24.532], [4.72, 3.715, 20.928], [8.602, 5.502, 22.768], [2.17, 1.983, 18.584], [3.828, 0.681, 16.838], [0.715, 10.031, 14.907], [2.034, 7.217, 20.674], [7.699, 7.46, 16.997], [5.763, 3.894, 14.166], [4.745, 0.209, 12.052], [0.828, 0.587, 13.093], [0.204, 8.824, 11.894], [-0.546, 1.949, 19.015], [3.242, 9.404, 13.763], [7.69, 6.269, 15.701], [4.83, 5.42, 19.061], [5.631, 0.821, 16.348], [7.824, 5.469, 18.969], [3.692, 6.864, 14.553], [7.624, 7.18, 14.018], [3.691, 5.591, 16.031], [1.168, 0.488, 16.426], [4.043, 6.941, 17.171], [4.768, 9.083, 18.921], [5.468, 8.331, 13.099], [7.467, 9.257, 18.876], [-0.132, 2.976, 13.498], [0.331, 5.45, 17.071], [2.08, 2.273, 16.623], [9.82, 0.03, 11.563]]}, "run_times": ["melt and quench of 2 cells with the learned potential PET-MAD, 64 runs (171 atoms): 3,088 to 7,959 s each on 4 vCPUs (AMD EPYC, Intel Xeon).", "r²SCAN relaxation, 128 runs (171 atoms): 127 to 1,144 s each on 16 vCPUs (AMD EPYC, Intel Xeon).", "HSE06 single point, 4 runs (171 atoms): 452 to 833 s each on 16 vCPUs (AMD EPYC, Intel Xeon)."]}